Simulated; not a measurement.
{"title": "In(CH₃)₃(g) → In(CH₃)₂* + CH₃*, at two bonded surface atoms (bare Ga and bare N) on GaN(10-10)", "sort": "dissociative adsorption", "process": "epitaxy on GaN from the vapour, or its doping, pretreatment or contamination", "equation": "In(CH₃)₃(g) → In(CH₃)₂* + CH₃*", "surface": "GaN(10-10): the unreconstructed m-plane. It is clean. The site is two bonded surface atoms (Ga and N), which are bare. In the equation, * marks a group on the surface.", "molecules": ["trimethylindium"], "series": [{"series": "dissociative adsorption, as the reaction changes (crystal: GaN; face: (10-10); cover of the other sites: none; at two bonded surface atoms (bare Ga and bare N))", "what_changes": "the reaction", "here": "In(CH₃)₃(g) → In(CH₃)₂* + CH₃*"}, {"series": "dissociative adsorption, as the face changes (reaction: In(CH₃)₃(g) → In(CH₃)₂* + CH₃*; crystal: GaN; cover of the other sites: none)", "what_changes": "the face", "here": "(10-10), at two bonded surface atoms (bare Ga and bare N)"}, {"series": "dissociative adsorption, as the crystal changes (reaction: In(CH₃)₃(g) → In(CH₃)₂* + CH₃*; face: (10-10); cover of the other sites: none; site: two bonded surface atoms)", "what_changes": "the crystal", "here": "GaN, at two bonded surface atoms (bare Ga and bare N)"}, {"series": "dissociative adsorption, as the site changes (reaction: In(CH₃)₃(g) → In(CH₃)₂* + CH₃*; crystal: GaN; face: (10-10); cover of the other sites: none)", "what_changes": "the site", "here": "at two bonded surface atoms (bare Ga and bare N)"}], "method": {"slab": "The slab has 6 atomic layers, and was built at the bulk's r²SCAN+rVV10 lattice constants. Its lowest two layers are held, as is the underside's ending of H. The top's reconstruction and cover were chosen, and weren't tested against others. For this record DFT relaxed all but the 48 held atoms of the slab's 112 (Ga₄₈N₄₈H₁₆), in a periodic cell of 12.71 by 10.35 Å at 90° (1.32 nm²) that is 25 Å high.", "dft": "Plane-wave PAW DFT in our DFT code, with a cutoff of 510 eV (around which the plane waves fade out), a 2×2 mesh of k-points shifted from Γ by 0.5 and 0.5 of a step, Gaussian smearing of 0.02 eV and a dipole correction. Each gas is one molecule in a box, at the same cutoff. Structures were converged on r²SCAN+rVV10's own forces, to 0.03 eV/Å unless a doubt says otherwise, by our optimiser, in which a learned potential only chooses the next point. Each energy is then a single point with a search for lower electronic states, magnetic ones included. The values in HSE06-D3(BJ), rev-vdW-DF2, RPBE and ωB97M-V are such single points on r²SCAN+rVV10's structures, and not those methods' own minima or saddles. RPBE has no dispersion term, so can put a state that dispersion binds, as it does a large adsorbed molecule, far too high.", "search": "Paths were searched with the potential PET-MAD (PET-MAD-S 1.6, learned from r²SCAN without spin), with D3(BJ) added. From 2 choices of reacting atoms it relaxed 80 poses with the bonds half made, tried to climb from 16 of them to saddles, and drove the bonds from 10 other starts, and found 6 paths, repeats included. The choices were of these sorts: In(CH₃)₂ goes to the Ga atom and CH₃ to the N atom; In(CH₃)₂ goes to the N atom and CH₃ to the Ga atom. One of the lowest paths was then tried in DFT. A lower path, or another reaction altogether, may exist. Any barrier between the gas and the path's start wasn't searched for in DFT.", "zero_point_terms": "They are harmonic, from the vibrations of 19 atoms at and around the reacting bonds, with all the others held. Each is for r²SCAN+rVV10's own states, and needn't suit a method whose value is between others."}, "known_errors": ["This sort of step missed our check against measurements. Against 3 measured activation energies of hydrides' and HCl's sticking on Si(001) and Ge(001), with zero-point terms added and the lowest of our mechanisms for each, r²SCAN+rVV10 was off by 0.33 eV on average (98% of their mean size), and too low in each. On the same structures the error was 0.26 eV (77%) in HSE06-D3(BJ), 0.21 eV (62%) in rev-vdW-DF2, 0.19 eV (57%) in RPBE. An apparent activation energy of sticking is only a rough measure of the saddle's energy from the gas.", "In 94 random steps of this kind, a second search with two to four times the tries found a path more than 0.1 eV lower, or one with no barrier, in 6, where barriers averaged 1.0 eV. Six slower ones hadn't ended, and neither search can find a mechanism that wasn't among its routes.", "On our structures, mostly of non-metals, VASP's single points repeated 133 of r²SCAN+rVV10's barriers to 0.008 eV on average (1% of their mean size), and 159 reaction energies to 0.012 eV (1%). A finer k-mesh moved such values by under 0.01 eV on average (under 1%), and by 0.17 eV at most.", "Energies are electronic ones, extrapolated to no smearing, with no zero-point, thermal or entropy terms and no spin–orbit coupling. They hold for this slab and coverage, and the slab's size wasn't varied for this case."], "reacting_bonds": {"site_and_mechanism": "In(CH₃)₂ goes to the N atom and CH₃ to the Ga atom", "bonds_to_form": ["In113–N6", "C114–Ga2"], "bonds_to_break": ["In113–C114"]}, "outcome": "No barrier was found along this path. DFT followed it downhill to the reacted state. It starts 0.51 eV below the reactants apart, with the gas's nearest atom 3.3 Å from one of the surface's. The gas can also stay whole, as the adsorbed complex, and the barrier from that is unknown.", "values": [{"quantity": "barrier from the path's start to its end", "definition": "No saddle was found, in r²SCAN+rVV10. The other methods didn't test that.", "eV": {"r²SCAN+rVV10": 0.0}}, {"quantity": "adsorption energy", "definition": "The energy of the adsorbed complex less that of the reactants apart. It's negative where the gas binds, before it reacts. Only places near the reacting sites were searched.", "eV": {"r²SCAN+rVV10": -1.82, "HSE06-D3(BJ)": -1.93, "rev-vdW-DF2": -1.48, "RPBE": -0.26, "ωB97M-V": -1.87}, "agreement": "The slab's 4 methods with dispersion agree on the sign, and span 0.45 eV, or 25% of r²SCAN+rVV10's value. RPBE, without dispersion, has the same sign as r²SCAN+rVV10.", "zero_point_term_to_add_eV": {"r²SCAN+rVV10": 0.05}}, {"quantity": "reaction energy", "definition": "The energy of the path's end less that of the reactants apart. It's negative where the step releases energy. The product is the minimum in which this path ends, and may not be the lowest.", "eV": {"r²SCAN+rVV10": -2.67, "HSE06-D3(BJ)": -2.79, "rev-vdW-DF2": -2.36, "RPBE": -1.23, "ωB97M-V": -2.71}, "agreement": "The slab's 4 methods with dispersion agree on the sign, and span 0.43 eV, or 16% of r²SCAN+rVV10's value. RPBE, without dispersion, has the same sign as r²SCAN+rVV10.", "zero_point_term_to_add_eV": {"r²SCAN+rVV10": 0.08}}, {"quantity": "reaction energy to the lowest product found", "definition": "The same equation's energy, to the lowest product of a separate search over sites and conformers, which a learned potential proposed and DFT relaxed. No path to that product was calculated. This case's series take this value. Its route or site, before it relaxed: In(CH₃)₂ goes to the N atom and CH₃ to the Ga atom. In it Ga2 is bonded to N6, C114, N22 and N23; N6 is bonded to Ga27, Ga26, Ga2 and In113; In113 is bonded to C122, C118, N6 and N7; C114 is bonded to H116, H117, H115 and Ga2.", "eV": {"r²SCAN+rVV10": -2.78, "HSE06-D3(BJ)": -2.86, "rev-vdW-DF2": -2.41, "RPBE": -1.21, "ωB97M-V": -2.84}, "agreement": "The slab's 4 methods with dispersion agree on the sign, and span 0.45 eV, or 16% of r²SCAN+rVV10's value. RPBE, without dispersion, has the same sign as r²SCAN+rVV10."}], "states": {"about": "All of these are r²SCAN+rVV10's, unless a key names another method. An atom's number is its place in the cell, and a bonded neighbour is any atom within about 1.3 times the sum of the covalent radii, which at a saddle can be a mere contact. Energies count from the surface before the step, with any arriving gas far away. A slab's gap and edges are those of the whole thin slab at its k-points, surface states and underside included, so they aren't the material's own. Those points omit Γ, so they can overstate even the slab's gap, and serve only to compare states. Where a molecule has no bound empty level, its LUMO is a state of its box. The dipole is the whole cell's, and is positive where its positive end is on top.", "in_order": [{"state": "the surface before the step", "is": "a minimum", "bonded_neighbours_Å": {"Ga2": "N6 1.81, N22 1.90, N23 1.90", "N6": "Ga2 1.81, Ga26 1.88, Ga27 1.88"}, "bader_charges_e": {"Ga2": 1.55, "N6": -1.59}, "gap_eV": {"r²SCAN+rVV10": 2.66, "HSE06-D3(BJ)": 3.49}, "band_edges_from_the_vacuum_eV": {"r²SCAN+rVV10": {"highest_filled": -5.93, "lowest_empty": -3.26}, "HSE06-D3(BJ)": {"highest_filled": -6.32, "lowest_empty": -2.84}}, "dipole_e_Å": 0.14}, {"state": "the arriving gas", "is": "a molecule of InC₃H₉", "lengths_Å": {"In113–C114": 2.17}, "bonded_neighbours_Å": {"In113": "C122 2.17, C118 2.17, C114 2.17", "C114": "H116 1.09, H117 1.09, H115 1.09, In113 2.17"}, "bader_charges_e": {"In113": 1.23, "C114": -0.38}, "homo_lumo_gap_eV": {"r²SCAN+rVV10": 4.76, "HSE06-D3(BJ)": 5.4}}, {"state": "the adsorbed complex", "is": "a minimum off the path, the lowest that was found with the gas whole, which may lie at another site", "energy_eV": -1.82, "lengths_Å": {"In113–C114": 2.24, "In113–N6": 2.32, "In113–Ga10": 3.34}, "bonded_neighbours_Å": {"N6": "Ga2 1.85, Ga26 1.94, Ga27 1.94, In113 2.32", "Ga10": "N14 1.82, N31 1.91, N30 1.91, In113 3.34", "In113": "C118 2.17, C114 2.24, C122 2.25, N6 2.32, Ga10 3.34", "C114": "H115 1.09, H117 1.09, H116 1.10, In113 2.24"}, "bader_charges_e": {"N6": -1.62, "Ga10": 1.56, "In113": 1.29, "C114": -0.42, "sum over the atoms from the gas": -0.03}, "gap_eV": {"r²SCAN+rVV10": 2.58, "HSE06-D3(BJ)": 3.43}, "dipole_e_Å": 0.18, "other_bonds_since_the_reactants": "Ga10–In113 formed"}, {"state": "the path's start", "is": "no minimum, but the point from which DFT's free relaxation began, as the potential's search placed it", "energy_eV": -0.51, "lengths_Å": {"In113–N6": 3.67, "C114–Ga2": 3.57, "In113–C114": 2.18}}, {"state": "the path's end", "is": "a minimum", "energy_eV": -2.67, "lengths_Å": {"In113–N6": 2.15, "C114–Ga2": 1.98, "In113–C114": 3.24}, "bonded_neighbours_Å": {"Ga2": "N6 1.97, N23 1.98, N22 1.98, C114 1.98", "N6": "Ga27 1.92, Ga26 1.92, Ga2 1.97, In113 2.15", "In113": "C122 2.15, C118 2.18, N6 2.15", "C114": "H117 1.09, H115 1.09, H116 1.10, Ga2 1.98"}, "bader_charges_e": {"Ga2": 1.57, "N6": -1.65, "In113": 1.31, "C114": -0.43, "sum over the atoms from the gas": 0.15}, "gap_eV": {"r²SCAN+rVV10": 2.61, "HSE06-D3(BJ)": 3.42}, "dipole_e_Å": 0.46}]}, "structures": {"about": "Positions in Å of the reacting groups and the atoms that hold them, with the vacuum along +z. The slab is periodic in its plane, so two bonded atoms may be printed a cell apart. The minima and saddles are r²SCAN+rVV10's.", "the path's start": "Ga2 4.76 2.71 13.68; N6 4.77 4.51 13.95; N22 3.18 1.90 13.01; N23 6.35 1.90 13.01; Ga26 3.18 5.12 13.11; Ga27 6.35 5.12 13.11; In113 4.77 3.89 17.57; C114 4.21 1.84 17.10; H115 4.01 1.38 18.07; H116 3.29 1.74 16.52; H117 5.00 1.24 16.63; C118 3.19 5.27 18.13; H119 2.92 5.05 19.17; H120 3.52 6.31 18.10; H121 2.31 5.14 17.52; C122 6.84 4.26 18.09; H123 7.45 4.43 17.20; H124 6.94 5.12 18.75; H125 7.24 3.38 18.60", "the path's end": "Ga2 4.76 2.56 14.04; N6 4.77 4.53 13.92; N22 3.20 1.93 12.99; N23 6.32 1.93 13.01; Ga26 3.17 5.12 13.03; Ga27 6.37 5.11 13.02; In113 4.81 5.23 15.95; C114 4.64 2.00 15.92; H115 5.60 2.03 16.44; H116 3.93 2.60 16.50; H117 4.28 0.97 15.96; C118 3.13 6.56 16.34; H119 2.88 6.55 17.40; H120 3.35 7.59 16.06; H121 2.28 6.17 15.76; C122 6.50 4.76 17.19; H123 7.31 4.39 16.56; H124 6.83 5.65 17.72; H125 6.22 4.00 17.92"}, "run_times": ["relaxations with the learned potential PET-MAD and D3(BJ) (112 atoms): 22 s on 8 vCPUs (Intel Xeon).", "search for the step's paths with the learned potential PET-MAD and D3(BJ) (125 atoms): 3,134 s on 16 vCPUs (AMD EPYC).", "r²SCAN+rVV10 relaxation in our DFT code, with the learned potential PET-MAD choosing the steps, 5 runs (112 to 125 atoms): 55 to 262 s each on 16 vCPUs (AMD EPYC, Intel Xeon).", "r²SCAN+rVV10 single point in our DFT code, with a search for lower electronic states, 7 runs (112 to 125 atoms): 89 to 205 s each on 16 vCPUs (AMD EPYC, Intel Xeon).", "r²SCAN+rVV10 relaxation of a molecule in our DFT code, with the learned potential PET-MAD choosing the steps (13 atoms): 17 s on 8 vCPUs (AMD EPYC).", "r²SCAN+rVV10 single point of a molecule in our DFT code, with a search for lower electronic states (13 atoms): 26 s on 8 vCPUs (AMD EPYC).", "r²SCAN+rVV10 search for saddles and their ends in our DFT code, with the learned potential PET-MAD choosing the steps (125 atoms): 377 s on 16 vCPUs (AMD EPYC).", "search for the lowest product with the learned potential PET-MAD and D3(BJ) (125 atoms): 302 s on 16 vCPUs (Intel Xeon).", "rev-vdW-DF2 single point in our DFT code, with a search for lower electronic states, 2 runs (112 to 125 atoms): 70 to 185 s each on 16 vCPUs (AMD EPYC, AMD EPYC 9755).", "RPBE single point in our DFT code, with a search for lower electronic states, 2 runs (112 to 125 atoms): 53 to 128 s each on 16 vCPUs (AMD EPYC, Intel Xeon 6975P-C).", "HSE06-D3(BJ) single point in our DFT code, with a search for lower electronic states (125 atoms): 29 s on one H100.", "ωB97M-V single point in our DFT code, with a search for lower electronic states (125 atoms): 69 s on one H100.", "rev-vdW-DF2 single point of a molecule in our DFT code, with a search for lower electronic states (13 atoms): 21 s on 8 vCPUs (AMD EPYC).", "RPBE single point of a molecule in our DFT code, with a search for lower electronic states (13 atoms): 12 s on 8 vCPUs (AMD EPYC).", "HSE06-D3(BJ) single point of a molecule in our DFT code, with a search for lower electronic states (13 atoms): 28 s on 8 vCPUs (AMD EPYC).", "ωB97M-V single point of a molecule in our DFT code, with a search for lower electronic states (13 atoms): 71 s on 8 vCPUs (AMD EPYC).", "HSE06-D3(BJ) single point in our DFT code, with a search for lower electronic states (112 atoms): 26 s on one H200.", "ωB97M-V single point in our DFT code, with a search for lower electronic states (112 atoms): 59 s on one H200.", "rev-vdW-DF2 single points on 2 structures in our DFT code, with a search for lower electronic states (125 atoms): 254 s on 16 vCPUs (AMD EPYC).", "RPBE single points on 2 structures in our DFT code, with a search for lower electronic states (125 atoms): 183 s on 16 vCPUs (AMD EPYC).", "HSE06-D3(BJ) single points on 2 structures in our DFT code, with a search for lower electronic states (125 atoms): 46 s on one H200.", "ωB97M-V single points on 2 structures in our DFT code, with a search for lower electronic states (125 atoms): 131 s on one H100.", "r²SCAN+rVV10 force constants by finite differences in our DFT code, 3 runs (112 to 125 atoms): 382 to 2,258 s each on 16 vCPUs (AMD EPYC).", "r²SCAN+rVV10 force constants by finite differences in our DFT code (13 atoms): 400 s on 8 vCPUs (AMD EPYC)."]}